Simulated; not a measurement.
{"film": "amorphous In–Ga–Zn oxide (In:Ga:Zn = 1:4:1)", "defect": "an oxygen vacancy", "series": "Oxygen vacancies in amorphous In–Ga–Zn oxide (In:Ga:Zn = 1:4:1), from site to site", "method": "Plane-wave PAW DFT in our DFT code, at the one k-point (¼, ¼, ¼) and at the film's own fixed lattice. r²SCAN found the structures, with the middle of a smooth cutoff at 330 eV in the searches and then at 540 eV. HSE06, DD-PBE0 and HISS are single points at those structures, at 510 eV. DD-PBE0 has 1/ε∞ = 0.294 of exact exchange, by the film's calculated ε∞, and HISS is a double range-separated hybrid. An even number of electrons was relaxed without spin, and then tested for a lower magnetic state in r²SCAN, but in the hybrids only at saddles with a narrow gap. \"HSE06, relaxed\" is no single point, but has each structure converged again in HSE06. At each charge DFT relaxed starting structures about the site, and for a full shell that stayed there a learned potential proposed more. The lowest form at the site was taken, which needn't be the lowest in the cell. Where hops were searched, it then settled, step by step, into any lower minimum that it reaches with its electrons kept, either over less than 0.2 eV or, if that minimum is no hop away, by a way no higher than its lowest hop. Values are for the settled form unless they say otherwise. A vacancy lies at that O site of the perfect film which is left over when all O are matched to those by the least movement, so it can move while trapped electrons stay on some of the same metals. An ionised one often settles at another site, and its main level then includes that move. Annealing, which wasn't done, would let an ionised one find lower sites and the glass close up further about it, and so raise its levels. A formation energy has the Fermi level at the conduction edge, counts O from ½O₂ and H from ½H₂ at rest, and has Kumagai and Oba's correction for a charge's images. A level (q/q′) is the Fermi level at which those charges tie. Levels are counted from the same method's conduction edge in the perfect cell, with its atoms at rest, so a negative one is in the gap and a positive one in the band. That edge is at Γ, from a 2×2×2 mesh. Electrons that spread over more than a quarter of the atoms are the band's, and give no value. Atoms' shares and charges, lengths and harmonic wavenumbers are r²SCAN's. A free energy adds the ideal gas and three modes for each atom that comes or goes, and no other change in the film's vibrations or edges. To see whether the glass itself had relaxed, each full shell's form was undone, with any missing O put back in the best of up to 25 holes. A form one hop away wasn't, and may include such a gain. It's the end of one of the lowest few hops, and others may end lower. In, Ga and Zn count as bonded to O within 2.65, 2.35 and 2.5 Å, and to H within 2.45, 2.2 and 2.25. A bond to O is broken or made if it passes that by 0.15 Å on both sides. Coordinates are in Å from the O, the vacant site, the H or the middle of two H.", "film's_making": "The film is modelled by 8 cubic, periodic and stoichiometric cells of 174 atoms, with no surface and no hydrogen of their own. A learned potential cooled each from a melt, at 10 K/ps from 1,900 to 700 K, at no pressure. r²SCAN relaxed the cells to zero pressure, though a cube keeps a shear stress of about 1 GPa, and aged them: it put a vacancy (neutral, and +2) or a proton at each O, or a hydride beside each metal atom, relaxed, undid that and relaxed again, and kept any form that was over 0.04 eV lower with no O–O or metal–metal bond. A wider search can still find lower ones. A sputtered or ALD film isn't made so, and its structure may differ.", "known_errors": "At 34 sites r²SCAN's search was repeated with twice the effort and another seed. Of their 60 forms, 49 kept their energy within 0.05 eV. Seven came out lower, by up to 0.4 eV (about 30% of r²SCAN's gap), and four higher, by up to 0.75. Forms in five compositions were relaxed again in cells eight times as large, in r²SCAN at the lower cutoff and with no new search. Some bare vacancies then gave their electrons to the band, and fell by 0.4 to 1.5 eV (30% of r²SCAN's gap or more), so the small cell can hold forms that a film wouldn't. They were all three neutral ones whose filled level lay within 0.3 eV of the conduction edge, three of 13 from there to 0.7, and seven of nine at +1 within 0.6, but none of 13 deeper forms. With electrons kept at the defect, 39 levels moved by 0.05 eV (root mean square; 4% of that gap), and 81 formation energies by 0.06, but 20 others, in which more than five atoms move over 0.5 Å, by 0.18 (15%). At the same structures, 16 r²SCAN levels differed in VASP by 0.04 eV, and 40 formation energies by 0.07 (root mean squares; 3 and 5% of the gap). From each method's conduction edge, 29 levels lay on average 0.57 eV higher in r²SCAN than in the RPA with G₀W₀'s edge, and 0.40 higher in HSE06 (19 and 14% of G₀W₀'s gap). DD-PBE0's and HISS's differed from the RPA's by 2 and 5% of it (root mean squares), though their gaps are 17% wider. Where the ionised vacancy barely stays at its site, how far it settles depends on the search. ", "lab_check": "We found no measured thermodynamic level or formation energy of this defect in an amorphous film, so those and their trends with composition are unchecked. In crystalline ZnO, each method makes the vacancy deep, with no stable +1 charge, as is observed. Its filled level's depth there was 32% (1.0 eV) less than its absorption peak's energy in HSE06, which misses our bar of 0.8 eV, and 9 to 11% less in DD-PBE0 and HISS. With no bar set, 53 neutral vacancies' filled levels in amorphous InGaZnO₄ were compared with the mean optical depths of states in two sorts of transistor, which were put down to vacancies only by comparison with DFT. On average HSE06's were 17 and 31% too shallow, DD-PBE0's 36 and 13% too deep, and HISS's within 15%. HSE06's gap of amorphous InGaZnO₄ is 21% under measured ones, and DD-PBE0's and HISS's are 8 to 9% over.", "cell": {"atoms": "In12 Ga48 Zn12 O102", "side_Å": 12.8, "film's_density_g/cm³": 5.53}, "site": "cell 8, site 169 (InGa2Zn), an O that was chosen at random, apart from its cell's others", "that_O_in_the_perfect_film": {"its_metals_(and_how_many_O_each_has)": "Ga at 1.88 Å (5 O), Ga at 1.93 Å (4 O), Zn at 2.11 Å (4 O), In at 2.27 Å (6 O)", "Bader_charge_e": -1.32, "electron's_potential_energy_over_the_mean_at_O_eV": -0.32, "atoms_within_3.5_Å_xyz": "O 0.00 0.00 0.00; Ga -1.47 -0.19 -1.16; Ga 0.26 1.89 0.25; Zn 1.90 -0.82 -0.41; In -1.14 -1.26 1.51; O -2.73 -0.50 0.29; O -1.37 -2.09 -1.44; O 0.62 2.40 -1.53; O -1.93 1.74 -1.33; O 1.73 1.94 1.38; O -1.13 2.40 1.36; O 2.74 0.79 -1.09; O 0.34 -2.90 0.92; O 2.53 -0.98 1.43; O 0.42 -1.04 2.93; Zn 1.48 0.66 2.80; O 1.72 -2.19 -1.69; O -1.34 0.15 -3.11"}, "cell's_gap_eV": {"r²SCAN": 1.56, "HSE06": 2.76, "DD-PBE0": 3.91, "HISS": 3.7, "HSE06, relaxed": 2.81}, "calculated_static_permittivity_in_the_correction": 11.9, "charges": [{"charge": "+2", "starting_structures": "30, of which 4 went to another place or bonding", "film's_change": {"furthest_move": "Ga by 1.01 Å", "move_over_0.5_Å": "6 Ga, 3 O and 1 Zn", "bonds_broken": "1 In–O, 4 Ga–O and 1 Zn–O", "bonds_made": "5 Ga–O and 1 Zn–O"}, "atoms_within_3.5_Å_xyz": "In -1.11 -1.23 1.68; Ga -2.13 -0.40 -1.17; Zn 2.51 -0.98 -0.42; O -1.97 1.48 -1.21; Ga 0.48 2.76 0.40; O 0.54 2.43 -1.46; O -2.74 -0.76 0.57; O -1.44 -2.11 -1.49; O -1.07 2.42 1.34; O 0.26 -2.81 0.95; O 2.74 0.84 -1.07; O 2.54 -0.90 1.46; O 1.80 2.03 1.43; O 1.68 -2.14 -1.63; Zn 1.67 0.53 2.68; O 0.46 -1.08 3.00; Ga -0.74 1.75 -2.73", "formation_energy_eV": {"r²SCAN": 4.33, "HSE06": 4.59, "DD-PBE0": 5.61, "HISS": 5.68, "HSE06, relaxed": 4.63}, "of_which_the_images'_correction_in_r²SCAN_eV": 0.36, "a_lower_form_one_hop_away": {"hop": "the vacancy moves", "barrier_in_r²SCAN_eV": 0.62, "formation_energy_eV": {"r²SCAN": 2.89, "HSE06": 3.1, "DD-PBE0": 4.06, "HISS": 3.96, "HSE06, relaxed": 3.17}}}, {"charge": "+1", "starting_structures": "11, of which 1 gave electrons to the conduction band", "trapped_electrons": {"of_the_highest_filled_level": "In with 5 O has 28% (and gains 0.47 e), Ga with 4 O has 12% (and gains 0.17 e)", "closest_of_those_metals": "In–Ga at 2.76 Å, against 2.90 in the perfect film"}, "film's_change": {"furthest_move": "Ga by 1.20 Å", "move_over_0.5_Å": "6 Ga, 5 O and 1 Zn", "bonds_broken": "1 In–O, 5 Ga–O and 1 Zn–O", "bonds_made": "6 Ga–O and 2 Zn–O"}, "trapped_electrons'_Kohn–Sham_level_eV": {"r²SCAN": -0.62, "HSE06": -1.18, "DD-PBE0": -2.17, "HISS": -1.75, "HSE06, relaxed": -1.16}, "formation_energy_eV": {"r²SCAN": 4.4, "HSE06": 4.52, "DD-PBE0": 5.1, "HISS": 5.35, "HSE06, relaxed": 4.55}, "of_which_the_images'_correction_in_r²SCAN_eV": 0.08}, {"charge": "0", "starting_structures": "35, of which 4 gave electrons to the conduction band", "trapped_electrons": {"of_the_highest_filled_level": "Ga with 3 O has 27% (and gains 0.88 e), Zn with 3 O has 16% (and gains 0.28 e)", "closest_of_those_metals": "Ga–Zn at 2.54 Å, against 3.51 in the perfect film"}, "film's_change": {"furthest_move": "Ga by 0.86 Å", "move_over_0.5_Å": "2 Ga and 1 O", "bonds_broken": "1 Ga–O", "bonds_made": "1 In–O, 1 Ga–O and 1 Zn–O"}, "atoms_within_3.5_Å_xyz": "Ga -0.85 -0.51 -1.15; Zn 1.58 -0.71 -0.48; In -1.20 -1.29 1.51; O -2.44 -0.37 0.08; Ga 0.46 2.74 0.32; O -1.09 2.37 1.28; O 2.44 -0.95 1.33; O 0.62 2.44 -1.53; O 1.76 1.97 1.35; O -1.35 -2.30 -1.44; O 2.72 0.74 -1.13; O 0.37 -1.04 2.88; O 0.31 -2.95 0.91; Zn 1.42 0.66 2.73; O -1.32 0.17 -2.90; O 1.75 -2.26 -1.64", "trapped_electrons'_Kohn–Sham_level_eV": {"r²SCAN": -1.16, "HSE06": -1.85, "DD-PBE0": -2.87, "HISS": -2.47, "HSE06, relaxed": -1.86}, "formation_energy_eV": {"r²SCAN": 3.98, "HSE06": 3.78, "DD-PBE0": 3.86, "HISS": 4.15, "HSE06, relaxed": 3.79}, "a_lower_form_one_hop_away": {"hop": "the vacancy moves", "barrier_in_r²SCAN_eV": 1.68, "formation_energy_eV": {"r²SCAN": 3.48, "HSE06": 3.34, "DD-PBE0": 3.45, "HISS": 3.8}}}], "level_(+2/0)_from_the_conduction_edge_eV": {"r²SCAN": -0.18, "HSE06": -0.4, "DD-PBE0": -0.88, "HISS": -0.76, "HSE06, relaxed": -0.42}, "that_level_with_the_lower_forms_one_hop_away_eV": {"r²SCAN": 0.29, "HSE06": 0.12, "DD-PBE0": -0.3, "HISS": -0.08}, "stable_charge_at_the_conduction_edge,_before_any_hop": {"r²SCAN": "0", "HSE06": "0", "DD-PBE0": "0", "HISS": "0", "HSE06, relaxed": "0"}, "those_methods_agree_on_it": true, "levels_with_every_charge_at_the_chosen_site_eV": {"(+2/+1)": {"r²SCAN": 0.08, "HSE06": -0.07, "DD-PBE0": -0.51, "HISS": -0.33, "HSE06, relaxed": -0.08}, "(+1/0)": {"r²SCAN": -0.43, "HSE06": -0.74, "DD-PBE0": -1.24, "HISS": -1.2, "HSE06, relaxed": -0.76}}, "correlation_energy_U_there,_the_second_electron's_level_less_the_first's_eV": {"r²SCAN": -0.5, "HSE06": -0.67, "DD-PBE0": -0.73, "HISS": -0.87, "HSE06, relaxed": -0.68}, "notes": ["At charge +2, the film doesn't go back once the defect is undone, but in r²SCAN stays 0.37 eV over where it began.", "In r²SCAN and HSE06, the other charge is the stable one after that hop."], "note_on_the_runs": "A run of rough relaxations has up to four, with the time of all and the steps of the longest.", "run_times": ["rough r²SCAN relaxations of a search, in our DFT code, 32 runs (173 to 174 atoms): 35 to 830 s each on 8 vCPUs (AMD EPYC).", "relaxations with a learned potential, and not DFT, 2 runs (173 atoms): 7 s each on one shared H100.", "rough r²SCAN relaxations of a search, in our DFT code, 18 runs (173 to 174 atoms): 141 to 921 s each on 4 vCPUs (AMD EPYC).", "r²SCAN relaxation and single point, in our DFT code, 5 runs (173 to 174 atoms): 142 to 403 s each on 8 vCPUs (AMD EPYC, Intel Xeon).", "single points in HSE06, DD-PBE0, HISS, with the search for lower states, in our DFT code, 4 runs (173 to 174 atoms): 41 to 106 s each on one H100.", "HSE06 relaxation and single point, in our DFT code, 4 runs (173 to 174 atoms): 24 to 46 s each on one H100.", "the molecule O₂ in each method, in our DFT code (2 atoms): 68 s on one H200.", "r²SCAN force constants by finite differences, in our DFT code (174 atoms): 267 s on 8 vCPUs (Intel Xeon).", "single points in r²SCAN, HSE06, DD-PBE0, HISS, with the search for lower states, in our DFT code (174 atoms): 137 s on one H100.", "single points in HSE06, with the search for lower states, in our DFT code (174 atoms): 43 s on one H100."]}